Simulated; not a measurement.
{"formula": "Pd14AgSe", "space_group": "Amm2", "property": "magnetic ground state among collinear orders", "method": {"name": "r²SCAN", "program": "dft", "known_error": "On metals with no moment on V to Ni or in an f shell in our tests, it told rightly whether a magnet has a net moment or is an antiferromagnet in 4 of 7, gave moments to 7 of 18 that have no magnetic order, and made weak magnets' moments several times too large. Its competing phases and elements may have used any of our builds. Put on one zero, their energies agreed within 0.13 meV per atom in nine of ten, but about one magnetic run in fifty ended in another state."}, "notes": ["The moments are spins alone, and a site's is that within a sphere whose radius is about 0.4 of its atom's shortest bond.", "A label such as Pd1 counts that element's sites, in the structure's order."], "caution": "Some of these results are doubtful; see the notes after them.", "values": {"magnetic_order": "ferromagnetic", "kind_of_order_is_decided_in_this_method": false, "net_moment_μB_per_formula_unit": 3.37, "magnetisation_T": 0.16, "site_moments_μB": {"Pd1": 0.37, "Pd2": 0.28, "Pd3": 0.31, "Pd4": 0.28, "Pd5": 0.37, "Pd6": 0.1, "Pd7": 0.19}, "spin_polarisation_at_fermi_level_percent": -47, "list_of_orders": [{"order": "parallel spins", "energy_meV_per_magnetic_atom": 0}, {"order": "spins opposed in all of the Pd7–Pd7 pairs at 4.53 Å, all at 5.31 Å and all of the bridged Pd3–Pd7 pairs at 5.38 Å", "energy_meV_per_magnetic_atom": 1.1}, {"order": "no moments", "energy_meV_per_magnetic_atom": 5.9}]}, "structure": {"cell": {"a": 9.116, "b": 5.633, "c": 9.555}, "sites": [["Pd", "2a", 0, 0, 0], ["Pd", "2a", 0, 0, 0.4961], ["Pd", "4c", 0.2441, 0, 0.6694], ["Pd", "4c", 0.2471, 0, 0.1748], ["Pd", "4d", 0, 0.2489, 0.749], ["Pd", "4e", 0.5, 0.2431, 0.61], ["Pd", "8f", 0.2516, 0.2457, 0.9225], ["Ag", "2b", 0.5, 0, 0.3522], ["Se", "2b", 0.5, 0, 0.899]], "relaxed_in": "r²SCAN", "starting_structure": "a calculated one from the Alexandria database"}, "ground_state": {"method": "r²SCAN", "program": "dft", "energy_above_hull_meV_per_atom": 64}, "notes_on_the_results": {"notes": ["By their coarse meshes of k-points, the list's energies can be several meV off.", "The polarisation is averaged over about 0.1 eV, and is negative since it favours the minority spin.", "The magnetic order is undecided, since the lowest states are too close to rank with confidence. One of them has opposed spins and no net moment, and the values are for another. The pairs that Se bridges at over 140° are Pd–Se–Pd at 5.31 Å (170°). DFT often gives a metal weak moments that the real one lacks, so this one's may not be real.", "This is the lowest state found from 12 collinear starts. The list's distances and energies, per magnetic atom, are from rougher runs with fewer k-points, on the structure relaxed from parallel spins. With the full k-points, and relaxed only where that promised a gain, the best other state lies 1.0 meV per magnetic atom higher. The atoms that count as magnetic here are 6/7 of the Pd."]}}